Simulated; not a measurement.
{"formula": "Sr2MgAu3Al4", "space_group": "P-4m2", "property": "electric field gradients and quadrupole couplings", "method": {"name": "r²SCAN", "program": "dft", "known_error": "These runs use's own PAW data, which differ from the ground state's."}, "notes": ["The gradients are for atoms at rest. Vzz is the tensor's principal value of largest size. A coupling is the size of eQVzz/h, for the isotope's tabulated quadrupole moment Q (Stone, IAEA, INDC(NDS)-0833, 2021). A site's number counts its element's sites in the structure's order.", "Spin–orbit coupling is left out, which can move the gradients at and beside Au. In our tests it moved some heavy elements' by next to nothing, and Bi's in Bi₂Se₃ by over half.", "At Sr, Mg, Al1, Al2 and Al3, a coarser mesh of k-points may change the gradient by up to a quarter, or by 0.04 × 10²¹ V/m² where it is small."], "caution": "Some of these results are doubtful; see the notes after them.", "structure": {"cell": {"a": 4.449, "c": 10.998}, "sites": [["Sr", "2g", 0, 0.5, 0.2556], ["Mg", "1a", 0, 0, 0], ["Au", "1b", 0.5, 0.5, 0], ["Au", "2g", 0, 0.5, 0.6239], ["Al", "1c", 0.5, 0.5, 0.5], ["Al", "1d", 0, 0, 0.5], ["Al", "2g", 0, 0.5, 0.8569]], "relaxed_in": "r²SCAN", "starting_structure": "a calculated one from the Alexandria database"}, "values": {"sites": {"Sr": {"Vzz_1e21_V_per_m2": 2.94, "asymmetry": 0.12, "isotope": "87Sr", "quadrupole_coupling_size_MHz": 21.7, "highest_NQR_line_MHz": 3.61}, "Mg": {"Vzz_1e21_V_per_m2": -0.75, "asymmetry": 0.0, "isotope": "25Mg", "quadrupole_coupling_size_MHz": 3.61, "highest_NQR_line_MHz": 1.08}, "Au1": {"Vzz_1e21_V_per_m2": -3.75, "asymmetry": 0.0, "Vzz_axis": "along c", "isotope": "197Au", "quadrupole_coupling_size_MHz": 49.6, "highest_NQR_line_MHz": 24.8}, "Au2": {"Vzz_1e21_V_per_m2": -1.07, "asymmetry": 0.77, "Vzz_axis": "at right angles to c", "isotope": "197Au", "quadrupole_coupling_size_MHz": 14.1, "highest_NQR_line_MHz": 7.7}, "Al1": {"Vzz_1e21_V_per_m2": -0.09, "asymmetry": 0.0, "isotope": "27Al", "quadrupole_coupling_size_MHz": 0.334, "highest_NQR_line_MHz": 0.1}, "Al2": {"Vzz_1e21_V_per_m2": -0.08, "asymmetry": 0.0, "isotope": "27Al", "quadrupole_coupling_size_MHz": 0.269, "highest_NQR_line_MHz": 0.081}, "Al3": {"Vzz_1e21_V_per_m2": 0.46, "asymmetry": 0.62, "isotope": "27Al", "quadrupole_coupling_size_MHz": 1.64, "highest_NQR_line_MHz": 0.461}}}, "ground_state": {"method": "r²SCAN", "program": "dft", "energy_above_hull_meV_per_atom": 47, "magnetic_order": "none"}, "notes_on_the_results": {"notes": ["At Au1, a coarser mesh of k-points changes the gradient by 6%.", "At Au2, a coarser mesh of k-points changes the gradient by 16%.", "By Löwdin's projections in the DFT code, Au1's d orbitals hold 9.62 electrons, and dxy + dx²−y² − (dxz + dyz)/2 − dz² is +0.02, with z along the axis of Vzz; Au2's d orbitals hold 9.56 electrons, and dxy + dx²−y² − (dxz + dyz)/2 − dz² is 0.00, with z along the axis of Vzz. These counts move charge from anions to cations, so they compare only between sites with like neighbours, and to about 0.03 electron. A positive imbalance makes Vzz more positive, but uneven p orbitals, which aren't counted, often outweigh it.", "The gradient at Au1 and Au2 is less sure than the known error says. Those of linear gold(I) were 11 to 38% too small, and those of square-planar gold(III) up to 1.9 mm/s off, most of all where the measured one is near zero."]}, "run_times": {"this_property": ["r²SCAN single point with electric field gradients (10 atoms, 1,960 k-points): 2.5 min on 4 vCPUs (Intel Xeon).", "r²SCAN single point with electric field gradients on a coarser k-mesh as a check (10 atoms, 784 k-points): 31 s on 4 vCPUs (Intel Xeon).", "r²SCAN single point (10 atoms, 384 k-points): 27 s on 4 vCPUs (AMD EPYC).", "Together these used 14 vCPU-minutes."]}}